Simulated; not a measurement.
{"formula": "Ba2LaGaSe5", "space_group": "Cmc2_1", "property": "electric field gradients and quadrupole couplings", "method": {"name": "r²SCAN+rVV10", "program": "dft", "known_error": "In our tests on 74 crystals, 83 quadrupole couplings of various elements lay typically 10% from the measured ones, and within 25% four times in five, though small ones can be far off."}, "notes": ["The gradients are for atoms at rest. Vzz is the tensor's principal value of largest size. A coupling is the size of eQVzz/h, for the isotope's tabulated quadrupole moment Q (Stone, IAEA, INDC(NDS)-0833, 2021). A site's number counts its element's sites in the structure's order.", "The remaining notes are on the crystal's structure and ground state.", "The gap in r²SCAN+rVV10 is typically 20 to 30% too narrow, by our tests."], "caution": "Some of these results are doubtful; see the notes after them.", "structure": {"cell": {"a": 4.285, "b": 18.932, "c": 13.464}, "sites": [["Ba", "4a", 0, 0.1187, 0], ["Ba", "4a", 0, 0.1244, 0.3495], ["La", "4a", 0, 0.1984, 0.6552], ["Ga", "4a", 0, 0.4457, 0.2691], ["Se", "4a", 0, 0.0321, 0.6712], ["Se", "4a", 0, 0.2987, 0.006], ["Se", "4a", 0, 0.3202, 0.3157], ["Se", "4a", 0, 0.3504, 0.6738], ["Se", "4a", 0, 0.4957, 0.9228]], "relaxed_in": "r²SCAN+rVV10", "starting_structure": "a calculated one from the Alexandria database"}, "values": {"sites": {"Ba1": {"Vzz_1e21_V_per_m2": 3.66, "asymmetry": 0.97, "isotope": "137Ba", "quadrupole_coupling_size_MHz": 20.9, "highest_NQR_line_MHz": 12.0}, "Ba2": {"Vzz_1e21_V_per_m2": 6.24, "asymmetry": 0.63, "isotope": "137Ba", "quadrupole_coupling_size_MHz": 35.6, "highest_NQR_line_MHz": 18.9}, "La": {"Vzz_1e21_V_per_m2": 1.68, "asymmetry": 0.49, "isotope": "139La", "quadrupole_coupling_size_MHz": 8.37, "highest_NQR_line_MHz": 1.75}, "Ga": {"Vzz_1e21_V_per_m2": -5.3, "asymmetry": 0.1, "Vzz_axis": "at 12° to its shortest bond (to Se)", "isotope": "69Ga", "quadrupole_coupling_size_MHz": 21.9, "highest_NQR_line_MHz": 11.0}, "Se1": {"Vzz_1e21_V_per_m2": 26.6, "asymmetry": 0.79}, "Se2": {"Vzz_1e21_V_per_m2": 1.34, "asymmetry": 0.76}, "Se3": {"Vzz_1e21_V_per_m2": 19.6, "asymmetry": 0.03}, "Se4": {"Vzz_1e21_V_per_m2": 3.14, "asymmetry": 0.9}, "Se5": {"Vzz_1e21_V_per_m2": 26.4, "asymmetry": 0.07}}}, "ground_state": {"method": "r²SCAN+rVV10", "program": "dft", "energy_above_hull_meV_per_atom": 28, "magnetic_order": "none"}, "notes_on_the_results": {"notes": ["Among the atoms of Ga, Vzz lies along 2 different directions.", "By Löwdin's projections, Ga's p orbital along the axis of Vzz holds 0.61 electrons, and the two across it 0.57 each on average. These counts move charge from anions to cations, so they compare only between sites with like neighbours, and to about 0.03 electron. In our tests an imbalance of under 0.2 electron followed the gradient poorly.", "Where the asymmetry is near 1, Vzz's sign and axis say little.", "The remaining notes are on the crystal's structure and ground state.", "The crystal lies 28 meV per atom above another structure of this formula, one from OQMD in space group Pnma."]}, "run_times": {"this_property": ["r²SCAN+rVV10 single point with electric field gradients (18 atoms, 80 k-points): 23 s on 16 vCPUs (AMD EPYC).", "r²SCAN+rVV10 single point (18 atoms, 80 k-points): 36 s on 16 vCPUs (AMD EPYC).", "Together these used 16 vCPU-minutes."]}}